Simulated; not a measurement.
{"formula": "Fe2Se3S", "space_group": "Pm", "property": "band gap under pressure", "method": {"name": "r²SCAN, from cells of slightly less and more volume with the shape and atoms relaxed, at 0 K", "program": "dft", "known_error": "In our tests of r²SCAN on nine mostly stiff crystals without moments, the gap's dE/d ln V was on average 1.0 eV from the measured one and its dE/dP 7 meV per GPa, though a soft crystal's error per GPa can be many times that."}, "caution": "Some of these results are doubtful; see the notes after them.", "structure": {"cell": {"a": 4.704, "b": 3.534, "c": 5.674, "beta": 91.01}, "sites": [["Fe", "1a", 0, 0, 0], ["Fe", "1b", 0.4848, 0.5, 0.4875], ["Se", "1a", 0.2013, 0, 0.6242], ["Se", "1a", 0.7759, 0, 0.3632], ["Se", "1b", 0.6998, 0.5, 0.869], ["S", "1b", 0.2789, 0.5, 0.1254]], "relaxed_in": "r²SCAN", "starting_structure": "a calculated one from the Open Quantum Materials Database"}, "values": {"gap_slope_with_pressure_meV_per_GPa": 5.2, "gap_slope_with_log_volume_eV": -0.68, "least_direct_gap_slope_with_log_volume_eV": -1.85, "hydrostatic_bulk_modulus_GPa": 131}, "ground_state": {"method": "r²SCAN", "program": "dft", "energy_above_hull_meV_per_atom": 38, "band_gap_eV": 0.82, "magnetic_order": "none"}, "notes_on_the_results": {"notes": ["With 2% less and more volume (steps of 0.02 in ln V), and the shape and atoms relaxed, the pressure changes by +2.74 and −2.49 GPa, which is a bulk modulus of 131 GPa. Each 1% of volume changes a by 0.34%, b by 0.35% and c by 0.32%, and the angles too.", "The r²SCAN gap changes by +14 meV when squeezed and by −13 meV when stretched, so dE/d ln V is −0.68 eV and dE/dP is 5.2 meV per GPa.", "The least direct gap changes by +37 meV when squeezed and by −37 meV when stretched, so its dE/d ln V is −1.85 eV and its dE/dP is 14.2 meV per GPa.", "A slope of under 1 eV in the volume is within the method's error, so even its sign is unsure.", "The remaining notes are on the crystal's structure and ground state.", "At its size, the gap in r²SCAN is typically 20 to 40% too narrow, by our tests, and can be under half the real one."]}, "run_times": {"this_property": ["r²SCAN relaxation in a fixed cell, 7 runs (6 atoms, 400 k-points): from 12 s (2 steps) to 31 s (5 steps) on 16 vCPUs (AMD EPYC), summing to 2.0 min.", "r²SCAN single point with band energies, 3 runs (6 atoms, 240 k-points): from 16 s (bands at 88 k-points) to 20 s (bands at 99 k-points) on 4 vCPUs (AMD EPYC), summing to 55 s.", "Together these used 36 vCPU-minutes."]}}